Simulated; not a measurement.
{"formula": "LiNbPt6", "space_group": "P4/mmm", "property": "plasma frequency and Fermi velocity", "method": {"name": "r²SCAN", "program": "The DFT code and BoltzTraP2 26.3.1", "known_error": "In our tests on 28 metals, its plasma frequencies missed the measured ones by 13% in the median and were mostly too high, most of all in the magnets Fe and FeSn, at 1.7 and 2.6 times the measured."}, "notes": ["BoltzTraP2 interpolated the bands from 405 irreducible k-points. The sums over the Fermi surface are at 300 K, without spin–orbit coupling. The plasma frequency is Drude's, unscreened. All electrons are taken to have one mean free path λ, which isn't calculated. Correlations that make electrons heavier are left out."], "caution": "The crystal's structure or ground state is in some doubt; see the notes after the results.", "values": {"plasma_frequency_eV": 4.33, "rms_fermi_velocity_1e5_m_per_s": 4.01, "resistivity_times_mean_free_path_1e-16_ohm_m2": 11.6, "lowest_plasma_frequency_eV": 3.71, "highest_plasma_frequency_eV": 4.61, "resistivity_times_mean_free_path_along_best_axis_1e-16_ohm_m2": 10.6, "resistivity_times_mean_free_path_along_worst_axis_1e-16_ohm_m2": 14.3}, "structure": {"cell": {"a": 3.935, "c": 7.719}, "sites": [["Li", "1a", 0, 0, 0], ["Nb", "1b", 0, 0, 0.5], ["Pt", "1c", 0.5, 0.5, 0], ["Pt", "1d", 0.5, 0.5, 0.5], ["Pt", "4i", 0, 0.5, 0.2481]], "relaxed_in": "r²SCAN", "starting_structure": "a calculated one from the Alexandria database"}, "ground_state": {"method": "r²SCAN", "program": "dft", "energy_above_hull_meV_per_atom": 23, "magnetic_order": "none"}, "notes_on_the_results": {"notes": ["The plasma frequency is 4.61 eV in the ab plane and 3.71 along c, with a root mean square of 4.33. On their own k-mesh, these sums have 0.67 states per eV and atom at the Fermi level.", "The resistivity times λ is 10.6 × 10⁻¹⁶ Ω m² in the ab plane and 14.3 along c, with a harmonic mean of 11.6.", "The remaining notes are on the crystal's structure and ground state.", "The crystal lies 23 meV per atom above another structure of this formula, one built by analogy with a form of LiPaPt₆, in space group P4/mmm too but with its atoms arranged differently."]}, "run_times": {"this_property": ["r²SCAN single point with band energies, 2 runs (8 atoms, 384 k-points): 12 s (bands at 72 k-points) and 14 s (bands at 168 k-points) on 4 vCPUs (Intel Xeon).", "r²SCAN single point with band energies, 3 runs (8 atoms, 384 k-points): from 12 s (bands at 405 k-points) to 34 s (bands at 320 k-points) on 16 vCPUs (Intel Xeon), summing to 62 s.", "BoltzTraP2, band interpolation and Boltzmann transport, 3 runs (8 atoms, 8 bands): from 5 s (72 irreducible k-points) to 6 s (405 irreducible k-points) on 4 vCPUs (AMD EPYC), summing to 17 s.", "Together these used 19 vCPU-minutes."]}}